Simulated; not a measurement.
{"formula": "Ca2Pd5Cu2In", "space_group": "P4/mbm", "property": "relaxed structure and formation energy", "method": {"name": "r²SCAN", "program": "dft", "known_error": "On alloys and other crystals with few anions or none in our tests, it missed measured formation enthalpies by 0.05 eV per atom and volumes by 1.5% on average. Its competing phases and elements may have used any of our builds. Put on one zero, their energies agreed within 0.13 meV per atom in nine of ten, but about one magnetic run in fifty ended in another state."}, "notes": ["A learned potential took the relaxation's first steps, and DFT finished it. No distortion of lower symmetry was looked for, except any that an order of spins or orbitals brings, so the crystal may be unstable against one.", "The hull is built from a list of measured and predicted phases of these elements, in the same method. Most of those were relaxed by a learned potential and then loosely by DFT, which in a few left the potential's cell as it was.", "In our tests the cohesive energies of 22 transition metals missed by 0.4 eV per atom on average, and a compound carries its elements' errors in proportion.", "The states at the Fermi level are averaged over about 0.1 eV.", "A label such as Pd1 counts that element's sites, in the structure's order.", "Our list of phases has no other structure of this formula, so none was compared."], "values": {"formation_energy_eV_per_atom": -0.565, "energy_above_hull_meV_per_atom": 0, "cohesive_energy_eV_per_atom": 4.05, "band_gap_eV": 0.0, "states_at_fermi_level_per_eV_per_atom": 0.35, "unenhanced_sommerfeld_coefficient_mJ_per_K2_per_mol_of_atoms": 0.82, "density_g_per_cm3": 8.23, "volume_Å3_per_atom": 17.24, "magnetic_order": "none", "dimensions_of_bonding": 3, "is_polar": false, "nearest_neighbours_Å": {"Pd–Cu": 2.53, "Ca–Cu": 2.72, "Pd–In": 2.82}, "neighbours": {"Ca": "3 Cu (1 at 2.72 and 2 at 2.86 Å), 10 Pd (2 at 3.02, 4 at 3.13 and 4 at 3.19 Å) and 2 In at 3.50 Å", "Pd1": "4 Cu at 2.53 Å, 4 Pd at 2.85 Å and 4 Ca at 3.02 Å", "Pd2": "2 Cu at 2.56 Å (97° apart), 2 In at 2.82 Å, 4 Pd (1 at 2.85, 2 at 2.93 and 1 at 3.01 Å) and 4 Ca (2 at 3.13 and 2 at 3.19 Å)", "Cu": "6 Pd (2 at 2.53 and 4 at 2.56 Å) and 3 Ca (1 at 2.72 and 2 at 2.86 Å)", "In": "8 Pd at 2.82 Å and 4 Ca at 3.50 Å"}, "shortest_distances_of_other_pairs_Å": {"Cu–Cu": 3.3, "Cu–In": 3.76, "Ca–Ca": 3.84, "In–In": 3.84}, "lowest_mixture_of_other_formulas": [{"formula": "CaPd2", "space_group": "Fd-3m", "share_of_atoms": 0.5, "formation_energy_eV_per_atom": -0.716, "structure_is_from": "the Materials Project"}, {"formula": "CaPd3In2", "space_group": "P6mm", "share_of_atoms": 0.2, "formation_energy_eV_per_atom": -0.715, "structure_is_from": "our own calculations"}, {"formula": "Cu", "share_of_atoms": 0.167}, {"formula": "Pd2CuIn", "space_group": "I4/mmm", "share_of_atoms": 0.133, "formation_energy_eV_per_atom": -0.442, "structure_is_from": "OQMD"}], "energy_above_that_mixture_meV_per_atom": -5}, "structure": {"cell": {"a": 9.48, "c": 3.837}, "sites": [["Ca", "4g", 0.1741, 0.6741, 0], ["Pd", "2c", 0, 0.5, 0.5], ["Pd", "8j", 0.0676, 0.2075, 0.5], ["Cu", "4g", 0.3768, 0.8768, 0], ["In", "2a", 0, 0, 0]], "relaxed_in": "r²SCAN", "before_relaxation": {"source": "a calculated one from the Alexandria database", "space_group": "P4/mbm", "cell": {"a": 9.557, "c": 3.911}, "sites": [["Ca", "4g", 0.1739, 0.6739, 0], ["Pd", "2c", 0, 0.5, 0.5], ["Pd", "8j", 0.0685, 0.2072, 0.5], ["Cu", "4g", 0.3772, 0.8772, 0], ["In", "2a", 0, 0, 0]]}}, "notes_on_the_results": {"notes": ["The formation energy is relative to fcc Ca, fcc Pd (ferromagnetic in r²SCAN, unlike the real metal; the moments lower that metal by about 10 meV per Pd atom), fcc Cu and tetragonal In.", "No lower state came from starting with parallel spins."]}, "run_times": {"relaxation_and_ground_state": ["The learned potential PET-MAD, first guess at the structure, which DFT may not use (20 atoms): 11 s on 4 vCPUs (Intel Xeon).", "r²SCAN single point, 4 runs (20 atoms): from 21 s (90 k-points, light settings) to 36 s (90 k-points, spin-polarised, light settings) on 4 vCPUs (Intel Xeon), summing to 1.9 min.", "r²SCAN single point (20 atoms, 252 k-points): 24 s on 16 vCPUs (Intel Xeon).", "r²SCAN relaxation, 2 runs (20 atoms): 16 s (108 k-points, 5 steps) and 26 s (252 k-points, 4 steps) on 16 vCPUs (Intel Xeon).", "r²SCAN single point with band energies (20 atoms, 126 k-points, bands at 96 k-points): 60 s on 16 vCPUs (Intel Xeon).", "Together these used 42 vCPU-minutes."]}}